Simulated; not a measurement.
{"formula": "CrMn", "space_group": "Imma", "property": "relaxed structure and formation energy", "method": {"name": "r²SCAN", "program": "dft", "known_error": "On magnetic metals in our tests, it missed measured formation enthalpies by 0.08 eV per atom and volumes by 2% on average. Its competing phases and elements may have used any of our builds. Put on one zero, their energies agreed within 0.13 meV per atom in nine of ten, but about one magnetic run in fifty ended in another state."}, "notes": ["A learned potential took the relaxation's first steps, and DFT finished it. No distortion of lower symmetry was looked for, except any that an order of spins or orbitals brings, so the crystal may be unstable against one.", "The hull is built from a list of measured and predicted phases of these elements, in the same method. Most of those were relaxed by a learned potential and then loosely by DFT, which in a few left the potential's cell as it was.", "In our tests the cohesive energies of 22 transition metals missed by 0.4 eV per atom on average, and a compound carries its elements' errors in proportion.", "The states at the Fermi level are averaged over about 0.1 eV.", "The formation energy is relative to antiferromagnetic bcc Cr and antiferromagnetic δ-Mn (lower in r²SCAN than its usual form).", "r²SCAN puts the magnetic metals Cr, Fe and Co too low in energy beside many of their compounds, so one that has been made can seem unstable, most of all where that element is among its competing phases. In our tests, the formation energies of CoSb, Co₂P, Zr₂Co, HfCo₂, FeGe, FeSi and Cr₃Si lay about 0.1 to 0.2 eV per atom above measured ones, but those of Pt's alloys with Cr or Fe (CrPt₃, FePt, FePt₃ and Fe₃Pt) lay about as far below.", "r²SCAN can give a metal moments that are too large, or that the real one lacks, and can choose the wrong order.", "r²SCAN's large moments on Cr or Mn made several metals' volumes over 5% too large in our tests."], "caution": "Some of these results are doubtful; see the notes after them.", "structure": {"cell": {"a": 2.975, "b": 4.364, "c": 8.779}, "sites": [["Cr", "4e", 0, 0.25, 0.1246], ["Mn", "4e", 0, 0.25, 0.6264]], "relaxed_in": "r²SCAN", "before_relaxation": {"source": "a calculated one from the Alexandria database", "space_group": "Imma", "cell": {"a": 2.816, "b": 3.989, "c": 7.961}, "sites": [["Cr", "4e", 0, 0.25, 0.1311], ["Mn", "4e", 0, 0.25, 0.6185]]}}, "values": {"formation_energy_eV_per_atom": 0.022, "energy_above_hull_meV_per_atom": 22, "cohesive_energy_eV_per_atom": 3.34, "band_gap_eV": 0.0, "states_at_fermi_level_per_eV_per_atom": 0.45, "unenhanced_sommerfeld_coefficient_mJ_per_K2_per_mol_of_atoms": 1.06, "density_g_per_cm3": 6.23, "volume_Å3_per_atom": 14.25, "magnetic_order": "antiferromagnetic", "kind_of_order_is_decided_in_this_method": true, "net_moment_μB_per_formula_unit": 0.0, "dimensions_of_bonding": 3, "is_polar": false, "nearest_neighbours_Å": {"Mn–Mn": 2.63, "Cr–Mn": 2.64}, "neighbours": {"Cr": "8 Mn (4 at 2.64, 2 at 2.66 and 2 at 3.09 Å) and 6 Cr (2 at 2.66, 2 at 2.98 and 2 at 3.09 Å)", "Mn": "6 Mn (2 at 2.63, 2 at 2.98 and 2 at 3.11 Å) and 8 Cr (4 at 2.64, 2 at 2.66 and 2 at 3.09 Å)"}, "lowest_mixture_of_other_formulas": [{"formula": "Cr", "share_of_atoms": 0.5}, {"formula": "Mn", "share_of_atoms": 0.5}], "energy_above_that_mixture_meV_per_atom": 22}, "notes_on_the_results": {"notes": ["Another structure of this formula, one built by analogy with a form of VMn, in space group Pm-3m, lies 1 meV per atom above the crystal, which counts as a tie, and has nearly the same volume."]}, "run_times": {"relaxation_and_ground_state": ["The learned potential PET-OMat, first guess at the structure, which DFT may not use (4 atoms): 5 s on 4 vCPUs (AMD EPYC).", "r²SCAN single point, 4 runs (4 atoms, spin-polarised): from 13 s (192 k-points) to 3.1 min (960 k-points, light settings) on 4 vCPUs (Intel Xeon), summing to 6.4 min.", "r²SCAN relaxation, 16 runs (spin-polarised): from 7 s (8 atoms, 324 k-points, 4 steps) to 57 s (4 atoms, 3,840 k-points, 7 steps) on 16 vCPUs, summing to 4.8 min.", "r²SCAN single point, 22 runs (spin-polarised, light settings): from 8 s (4 atoms, 864 k-points) to 32 s (8 atoms, 512 k-points) on 4 vCPUs (Intel Xeon), summing to 6.6 min.", "r²SCAN single point, 11 runs (8 atoms, spin-polarised): from 7 s (480 k-points, light settings) to 21 s (432 k-points, light settings) on 16 vCPUs (Intel Xeon), summing to 2.1 min.", "r²SCAN single point with band energies (8 atoms, 768 k-points, bands at 336 k-points, spin-polarised): 18 s on 16 vCPUs (Intel Xeon).", "Together these used 2.8 vCPU-hours."]}}